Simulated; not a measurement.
{"formula": "Ca2YCu9", "space_group": "P6_3/mmc", "property": "optical response and colour of a metal", "method": {"name": "r²SCAN", "program": "dft", "known_error": "In our tests on 21 metals, its reflectance near 633 nm missed the measured one by 4 percentage points in the median, but by 19 to 28 in copper, TiN and AuAl₂, and in an earlier test by 38 in VN."}, "notes": ["The spectrum is that of independent particles, without local fields or spin–orbit coupling. The free electrons' damping isn't calculated, but taken as 0.1 eV. The transitions between bands are smeared by 0.1 eV, and their lifetimes, which would smooth peaks and dips, are left out.", "A reflectance is a flat surface's at normal incidence, and the colour is that of its mirror reflection in daylight. They and ε are means over polarisations. The film is free-standing and has that mean ε, and the sunlight is AM1.5G. The sphere is far smaller than the wavelength, and a value for a range is a mean over photon energy.", "r²SCAN puts the filled d bands of Cu too high, so any transitions from them begin too low, in a true metal by some tenths of an eV.", "The lowest plasmon is taken as the first energy at which ε₁ rises through zero with an ε₂ under 2, or under 5 if that zero is sharp. The strongest peak of energy loss can lie far higher. Over 8 eV ε₁ often grazes zero, so the plasmon can be many eV wide, and another zero could have counted. Its energy hasn't been tested against measurement."], "structure": {"cell": {"a": 5.086, "c": 16.814}, "sites": [["Ca", "4f", "1/3", "2/3", 0.0386], ["Y", "2c", "1/3", "2/3", 0.25], ["Cu", "2a", 0, 0, 0], ["Cu", "2b", 0, 0, 0.25], ["Cu", "2d", "1/3", "2/3", 0.75], ["Cu", "12k", 0.1661, 0.3322, 0.6298]], "relaxed_in": "r²SCAN", "starting_structure": "a guess, made by putting other elements into another crystal's structure, and relaxing or resizing it with learned potentials"}, "values": {"unscreened_plasma_energy_of_free_electrons_eV": 3.69, "least_unscreened_plasma_energy_over_polarisations_eV": 3.47, "polarisation_of_plasmon_and_onset": "along c", "lowest_plasmon_eV": 8.92, "interband_onset_eV": null, "reflectance_percent": {"450 nm": 53, "550 nm": 62, "633 nm": 67, "650 nm": 69}, "permittivity_at_633_nm": {"ε1": -9.0, "ε2": 9.5}, "interband_ε2": {"0.5 eV": 127, "0.75 eV": 66, "1 eV": 33, "1.25 eV": 19, "1.5 eV": 13, "2 eV": 9.6, "3 eV": 7.1, "5 eV": 6.0}, "plasmonic_quality_−ε1/ε2_at_633_nm": 0.94, "colour_CIELAB": {"L*": 83, "a*": 1, "b*": 8, "C*": 8}, "sunlight_absorbed_by_an_opaque_piece_percent": 28, "daylight_through_a_10_nm_film_percent": 39, "width_of_hyperbolic_range_eV": 0.0, "absorption_of_a_small_sphere_in_water_um2_per_um3": {"400 to 700 nm": 28, "700 to 1350 nm": 3.5}, "mean_interband_ε2_from_800_to_2500_nm": 44}, "ground_state": {"method": "r²SCAN", "program": "dft", "energy_above_hull_meV_per_atom": 23, "magnetic_order": "none"}, "notes_on_the_results": {"notes": ["The free electrons' plasma energy is 3.69 eV (3.5 across c and 4.1 along c). The plasmon is given for light polarised along c, where the crystal conducts best. That polarisation's ε₁ first rises through zero at 4.32 eV, but with an ε₂ of 5.1 that is too damped to count as a plasmon. The lowest zero that is sharp, or has little loss, is the plasmon at 8.92 eV.", "Up to 8 eV, the mean ε₂ of the transitions between bands has a local peak of 6.9 at 4.6 eV. For light polarised along c, the ε₂ of the transitions between bands is already over 1 at 0.3 eV, the lowest energy that is looked at, so no onset is given. A clear window, in which it stays under 1 just above the plasmon, is looked for only where the plasmon lies under 5 eV.", "At 633 nm, depending on the polarisation, it reflects 64% across c and 73% along c, a contrast of 9 points.", "Between 0.5 and 5 eV, a small sphere of it in water absorbs with its most prominent peak at 3.74 eV, where its cross-section for each volume is 72 μm² per μm³ and ε is −1.6 + 4.2i for the polarisation that absorbs most. The sphere's plasmon needs ε₁ near −3.5 and a small ε₂.", "From 4.54 eV to 4.63 eV, ε₁ is negative for one polarisation and positive for another. But to count as hyperbolic it has to be larger in size than ε₂ in both, and no such range is 0.05 eV wide. Within that stretch it comes nearest at 4.58 eV, where ε is −0.34 + 7.2i across c and 0.25 + 6.0i along c."]}, "run_times": {"this_property": ["r²SCAN single point with independent-particle optics (24 atoms, 243 k-points, 346 bands, k·p interpolation between the k-points): 2.2 min on 16 vCPUs (Intel Xeon)."]}}